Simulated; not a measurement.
{"series": "Core levels after adsorption of Zr(NEtMe)4 on bare silicides and aluminides", "what_changes": "the compound", "about": "These values are gathered from the members' own records, and the series may have further members that aren't given here. A pair of members is compared in the methods that have both. The methods disagree on it if two put it in opposite orders, each by more than any stated margin, and it's otherwise too close to tell if one is within that margin. Signs are counted likewise. A percentage is null where the mean size is within the margin. Agreement between methods doesn't show that they're right.", "quantities": [{"quantity": "Zr 3d5/2 binding energy from the Fermi level, in eV", "methods_and_checks": ["Plane-wave PAW DFT in VASP 6.6.1, as the difference of total energies with and without a core hole, corrected on a surface for the hole's periodic images. Each functional takes the same structure, which r²SCAN+rVV10 in our DFT code relaxed, mostly from a learned potential's proposal. Each element's binding energies are tied to one measured line, so the functionals' agreement on their size shows little, and it's their changes between members that test them. The runs have a frozen core, and on our test molecules r²SCAN's 2p shifts of Al, Si, P and S were on average 6 to 7% larger than all-electron PySCF's, by up to 0.6 eV, and some metals' were off by as large a share or more. A small shift whose initial- and final-state parts nearly cancel can be off by a larger one. A member with unlike atoms of an element gives the sort that its note names. Unless the quantity names an element, that atom can be of another element from one member to the next, as the one that binds comes first. Outside metals each face has its own zero, its vacuum level, so a change of binding energy between faces includes that of their potentials, and spectra wouldn't show it as it stands. Members can differ in their site and coverage, and their own records have the known errors."], "members": [{"member": "bare C54-TiSi₂(001)", "note": "3d5/2 of Zr in Zr(NEtMe)4, bonded to 4 N, and to 2 Si of the surface; its sort is unchecked against measurements", "r²SCAN": 180.1, "RPBE": 179.96, "PBEsol": 179.86}, {"member": "bare CoSi₂(111), ending in a Si–Co–Si trilayer", "note": "3d5/2 of Zr in Zr(NEtMe)4, bonded to 4 N, and to 3 Co of the surface; its sort is unchecked against measurements", "r²SCAN": 180.5, "RPBE": 180.38, "PBEsol": 180.31}, {"member": "bare NiSi(010), in the setting Pnma, whose b is the shortest axis", "note": "3d5/2 of Zr in Zr(NEtMe)4, bonded to 4 N, and to Ni and Si of the surface; its own record has a doubt; its sort is unchecked against measurements", "r²SCAN": 180.7, "RPBE": 180.5, "PBEsol": 180.4}], "agreement": {"margin": 0.1, "all methods": {"on_each_member's_sign": {"agree": 3, "disagree": 0}, "on_each_pair's_order": {"agree": 2, "disagree": 0, "too_close_to_tell": 1}}, "RPBE against r²SCAN": {"on_each_member's_sign": {"agree": 3, "disagree": 0}, "on_each_pair's_order": {"agree": 3, "disagree": 0}, "mean_difference": -0.153, "mean_absolute_difference_as_percent_of_the_mean_size": 0.1, "mean_absolute_difference_in_changes_between_members_as_percent_of_their_mean_size": 13.3}, "PBEsol against r²SCAN": {"on_each_member's_sign": {"agree": 3, "disagree": 0}, "on_each_pair's_order": {"agree": 2, "disagree": 0, "too_close_to_tell": 1}, "mean_difference": -0.243, "mean_absolute_difference_as_percent_of_the_mean_size": 0.1, "mean_absolute_difference_in_changes_between_members_as_percent_of_their_mean_size": 18.3}}}, {"quantity": "shift from free Zr(NEtMe)4's Zr bonded to 4 N, in eV", "methods_and_checks": ["Plane-wave PAW DFT in VASP 6.6.1, as the difference of total energies with and without a core hole, corrected on a surface for the hole's periodic images. Each functional takes the same structure, which r²SCAN+rVV10 in our DFT code relaxed, mostly from a learned potential's proposal. Each element's binding energies are tied to one measured line, so the functionals' agreement on their size shows little, and it's their changes between members that test them. The runs have a frozen core, and on our test molecules r²SCAN's 2p shifts of Al, Si, P and S were on average 6 to 7% larger than all-electron PySCF's, by up to 0.6 eV, and some metals' were off by as large a share or more. A small shift whose initial- and final-state parts nearly cancel can be off by a larger one. A member with unlike atoms of an element gives the sort that its note names. Unless the quantity names an element, that atom can be of another element from one member to the next, as the one that binds comes first. Outside metals each face has its own zero, its vacuum level, so a change of binding energy between faces includes that of their potentials, and spectra wouldn't show it as it stands. Members can differ in their site and coverage, and their own records have the known errors."], "members": [{"member": "bare C54-TiSi₂(001)", "note": "3d5/2 of Zr in Zr(NEtMe)4, bonded to 4 N, and to 2 Si of the surface; counted from free Zr(NEtMe)4's Zr bonded to 4 N; its sort is unchecked against measurements", "r²SCAN": -1.29, "RPBE": -1.33, "PBEsol": -1.16}, {"member": "bare CoSi₂(111), ending in a Si–Co–Si trilayer", "note": "3d5/2 of Zr in Zr(NEtMe)4, bonded to 4 N, and to 3 Co of the surface; counted from free Zr(NEtMe)4's Zr bonded to 4 N; its sort is unchecked against measurements", "r²SCAN": 0.64, "RPBE": 0.48, "PBEsol": 0.64}, {"member": "bare NiSi(010), in the setting Pnma, whose b is the shortest axis", "note": "3d5/2 of Zr in Zr(NEtMe)4, bonded to 4 N, and to Ni and Si of the surface; counted from free Zr(NEtMe)4's Zr bonded to 4 N; its own record has a doubt; its sort is unchecked against measurements", "r²SCAN": 0.27, "RPBE": 0.09, "PBEsol": 0.26}], "agreement": {"margin": 0.1, "all methods": {"on_each_member's_sign": {"agree": 2, "disagree": 0, "too_close_to_tell": 1}, "on_each_pair's_order": {"agree": 3, "disagree": 0}}, "RPBE against r²SCAN": {"on_each_member's_sign": {"agree": 2, "disagree": 0, "too_close_to_tell": 1}, "on_each_pair's_order": {"agree": 3, "disagree": 0}, "mean_difference": -0.127, "mean_absolute_difference_as_percent_of_the_mean_size": 17.3, "mean_absolute_difference_in_changes_between_members_as_percent_of_their_mean_size": 7.3}, "PBEsol against r²SCAN": {"on_each_member's_sign": {"agree": 3, "disagree": 0}, "on_each_pair's_order": {"agree": 3, "disagree": 0}, "mean_difference": 0.04, "mean_absolute_difference_as_percent_of_the_mean_size": 6.4, "mean_absolute_difference_in_changes_between_members_as_percent_of_their_mean_size": 7.3}}}, {"quantity": "N 1s binding energy from the Fermi level, in eV", "methods_and_checks": ["Plane-wave PAW DFT in VASP 6.6.1, as the difference of total energies with and without a core hole, corrected on a surface for the hole's periodic images. Each functional takes the same structure, which r²SCAN+rVV10 in our DFT code relaxed, mostly from a learned potential's proposal. Each element's binding energies are tied to one measured line, so the functionals' agreement on their size shows little, and it's their changes between members that test them. The runs have a frozen core, and on our test molecules r²SCAN's 2p shifts of Al, Si, P and S were on average 6 to 7% larger than all-electron PySCF's, by up to 0.6 eV, and some metals' were off by as large a share or more. A small shift whose initial- and final-state parts nearly cancel can be off by a larger one. A member with unlike atoms of an element gives the sort that its note names. Unless the quantity names an element, that atom can be of another element from one member to the next, as the one that binds comes first. Outside metals each face has its own zero, its vacuum level, so a change of binding energy between faces includes that of their potentials, and spectra wouldn't show it as it stands. Members can differ in their site and coverage, and their own records have the known errors."], "members": [{"member": "bare C54-TiSi₂(001)", "note": "1s of N in Zr(NEtMe)4, bonded to 2 C and Zr, and to Ti of the surface; its sort is unchecked against measurements", "r²SCAN": 397.95, "RPBE": 397.95, "PBEsol": 398.11}, {"member": "bare CoSi₂(111), ending in a Si–Co–Si trilayer", "note": "1s of N in Zr(NEtMe)4, bonded to 2 C and Zr, and to Si of the surface; its sort is unchecked against measurements", "r²SCAN": 398.78, "RPBE": 398.82, "PBEsol": 398.98}, {"member": "bare NiSi(010), in the setting Pnma, whose b is the shortest axis", "note": "1s of N in Zr(NEtMe)4, bonded to 2 C and Zr, and to Si of the surface; its own record has a doubt; its sort is unchecked against measurements", "r²SCAN": 398.89, "RPBE": 398.89, "PBEsol": 399.03}], "agreement": {"margin": 0.1, "all methods": {"on_each_member's_sign": {"agree": 3, "disagree": 0}, "on_each_pair's_order": {"agree": 2, "disagree": 0, "too_close_to_tell": 1}}, "RPBE against r²SCAN": {"on_each_member's_sign": {"agree": 3, "disagree": 0}, "on_each_pair's_order": {"agree": 2, "disagree": 0, "too_close_to_tell": 1}, "mean_difference": 0.0133, "mean_absolute_difference_as_percent_of_the_mean_size": 0.0, "mean_absolute_difference_in_changes_between_members_as_percent_of_their_mean_size": 4.3}, "PBEsol against r²SCAN": {"on_each_member's_sign": {"agree": 3, "disagree": 0}, "on_each_pair's_order": {"agree": 2, "disagree": 0, "too_close_to_tell": 1}, "mean_difference": 0.167, "mean_absolute_difference_as_percent_of_the_mean_size": 0.0, "mean_absolute_difference_in_changes_between_members_as_percent_of_their_mean_size": 6.4}}}, {"quantity": "shift from free Zr(NEtMe)4's N bonded to 2 C and Zr, in eV", "methods_and_checks": ["Plane-wave PAW DFT in VASP 6.6.1, as the difference of total energies with and without a core hole, corrected on a surface for the hole's periodic images. Each functional takes the same structure, which r²SCAN+rVV10 in our DFT code relaxed, mostly from a learned potential's proposal. Each element's binding energies are tied to one measured line, so the functionals' agreement on their size shows little, and it's their changes between members that test them. The runs have a frozen core, and on our test molecules r²SCAN's 2p shifts of Al, Si, P and S were on average 6 to 7% larger than all-electron PySCF's, by up to 0.6 eV, and some metals' were off by as large a share or more. A small shift whose initial- and final-state parts nearly cancel can be off by a larger one. A member with unlike atoms of an element gives the sort that its note names. Unless the quantity names an element, that atom can be of another element from one member to the next, as the one that binds comes first. Outside metals each face has its own zero, its vacuum level, so a change of binding energy between faces includes that of their potentials, and spectra wouldn't show it as it stands. Members can differ in their site and coverage, and their own records have the known errors."], "members": [{"member": "bare C54-TiSi₂(001)", "note": "1s of N in Zr(NEtMe)4, bonded to 2 C and Zr, and to Ti of the surface; counted from free Zr(NEtMe)4's N bonded to 2 C and Zr; its sort is unchecked against measurements", "r²SCAN": -0.93, "RPBE": -0.98, "PBEsol": -0.87}, {"member": "bare CoSi₂(111), ending in a Si–Co–Si trilayer", "note": "1s of N in Zr(NEtMe)4, bonded to 2 C and Zr, and to Si of the surface; counted from free Zr(NEtMe)4's N bonded to 2 C and Zr; its sort is unchecked against measurements", "r²SCAN": 1.42, "RPBE": 1.28, "PBEsol": 1.35}, {"member": "bare NiSi(010), in the setting Pnma, whose b is the shortest axis", "note": "1s of N in Zr(NEtMe)4, bonded to 2 C and Zr, and to Si of the surface; counted from free Zr(NEtMe)4's N bonded to 2 C and Zr; its own record has a doubt; its sort is unchecked against measurements", "r²SCAN": 0.96, "RPBE": 0.84, "PBEsol": 0.94}], "agreement": {"margin": 0.1, "all methods": {"on_each_member's_sign": {"agree": 3, "disagree": 0}, "on_each_pair's_order": {"agree": 3, "disagree": 0}}, "RPBE against r²SCAN": {"on_each_member's_sign": {"agree": 3, "disagree": 0}, "on_each_pair's_order": {"agree": 3, "disagree": 0}, "mean_difference": -0.103, "mean_absolute_difference_as_percent_of_the_mean_size": 9.4, "mean_absolute_difference_in_changes_between_members_as_percent_of_their_mean_size": 3.8}, "PBEsol against r²SCAN": {"on_each_member's_sign": {"agree": 3, "disagree": 0}, "on_each_pair's_order": {"agree": 3, "disagree": 0}, "mean_difference": -0.01, "mean_absolute_difference_as_percent_of_the_mean_size": 4.5, "mean_absolute_difference_in_changes_between_members_as_percent_of_their_mean_size": 5.5}}}, {"quantity": "C 1s binding energy from the Fermi level, in eV", "methods_and_checks": ["Plane-wave PAW DFT in VASP 6.6.1, as the difference of total energies with and without a core hole, corrected on a surface for the hole's periodic images. Each functional takes the same structure, which r²SCAN+rVV10 in our DFT code relaxed, mostly from a learned potential's proposal. Each element's binding energies are tied to one measured line, so the functionals' agreement on their size shows little, and it's their changes between members that test them. The runs have a frozen core, and on our test molecules r²SCAN's 2p shifts of Al, Si, P and S were on average 6 to 7% larger than all-electron PySCF's, by up to 0.6 eV, and some metals' were off by as large a share or more. A small shift whose initial- and final-state parts nearly cancel can be off by a larger one. A member with unlike atoms of an element gives the sort that its note names. Unless the quantity names an element, that atom can be of another element from one member to the next, as the one that binds comes first. Outside metals each face has its own zero, its vacuum level, so a change of binding energy between faces includes that of their potentials, and spectra wouldn't show it as it stands. Members can differ in their site and coverage, and their own records have the known errors."], "members": [{"member": "bare C54-TiSi₂(001)", "note": "1s of C in Zr(NEtMe)4, bonded to 3 H and C, and to Ti of the surface; its sort is unchecked against measurements", "r²SCAN": 285.16, "RPBE": 285.12, "PBEsol": 285.11}, {"member": "bare CoSi₂(111), ending in a Si–Co–Si trilayer", "note": "1s of C in Zr(NEtMe)4, bonded to 3 H and N; its sort is unchecked against measurements", "r²SCAN": 285.38, "RPBE": 285.39, "PBEsol": 285.38}, {"member": "bare NiSi(010), in the setting Pnma, whose b is the shortest axis", "note": "1s of C in Zr(NEtMe)4, bonded to 3 H and N; its own record has a doubt; its sort is unchecked against measurements", "r²SCAN": 285.31, "RPBE": 285.28, "PBEsol": 285.26}]}, {"quantity": "shift from free Zr(NEtMe)4's C bonded to 3 H and C, in eV", "methods_and_checks": ["Plane-wave PAW DFT in VASP 6.6.1, as the difference of total energies with and without a core hole, corrected on a surface for the hole's periodic images. Each functional takes the same structure, which r²SCAN+rVV10 in our DFT code relaxed, mostly from a learned potential's proposal. Each element's binding energies are tied to one measured line, so the functionals' agreement on their size shows little, and it's their changes between members that test them. The runs have a frozen core, and on our test molecules r²SCAN's 2p shifts of Al, Si, P and S were on average 6 to 7% larger than all-electron PySCF's, by up to 0.6 eV, and some metals' were off by as large a share or more. A small shift whose initial- and final-state parts nearly cancel can be off by a larger one. A member with unlike atoms of an element gives the sort that its note names. Unless the quantity names an element, that atom can be of another element from one member to the next, as the one that binds comes first. Outside metals each face has its own zero, its vacuum level, so a change of binding energy between faces includes that of their potentials, and spectra wouldn't show it as it stands. Members can differ in their site and coverage, and their own records have the known errors."], "members": [{"member": "bare C54-TiSi₂(001)", "note": "1s of C in Zr(NEtMe)4, bonded to 3 H and C, and to Ti of the surface; counted from free Zr(NEtMe)4's C bonded to 3 H and C; its sort is unchecked against measurements", "r²SCAN": -1.15, "RPBE": -1.25, "PBEsol": -1.12}, {"member": "bare CoSi₂(111), ending in a Si–Co–Si trilayer", "note": "1s of C in Zr(NEtMe)4, bonded to 3 H and C; counted from free Zr(NEtMe)4's C bonded to 3 H and C; its sort is unchecked against measurements", "r²SCAN": 0.26, "RPBE": 0.1, "PBEsol": 0.17}, {"member": "bare NiSi(010), in the setting Pnma, whose b is the shortest axis", "note": "1s of C in Zr(NEtMe)4, bonded to 3 H and C; counted from free Zr(NEtMe)4's C bonded to 3 H and C; its own record has a doubt; its sort is unchecked against measurements", "r²SCAN": -0.73, "RPBE": -0.86, "PBEsol": -0.77}], "agreement": {"margin": 0.1, "all methods": {"on_each_member's_sign": {"agree": 2, "disagree": 0, "too_close_to_tell": 1}, "on_each_pair's_order": {"agree": 3, "disagree": 0}}, "RPBE against r²SCAN": {"on_each_member's_sign": {"agree": 2, "disagree": 0, "too_close_to_tell": 1}, "on_each_pair's_order": {"agree": 3, "disagree": 0}, "mean_difference": -0.13, "mean_absolute_difference_as_percent_of_the_mean_size": 18.2, "mean_absolute_difference_in_changes_between_members_as_percent_of_their_mean_size": 4.3}, "PBEsol against r²SCAN": {"on_each_member's_sign": {"agree": 3, "disagree": 0}, "on_each_pair's_order": {"agree": 3, "disagree": 0}, "mean_difference": -0.0333, "mean_absolute_difference_as_percent_of_the_mean_size": 7.5, "mean_absolute_difference_in_changes_between_members_as_percent_of_their_mean_size": 8.5}}}, {"quantity": "shift from free Zr(NEtMe)4's C bonded to 2 H, N and C, in eV", "methods_and_checks": ["Plane-wave PAW DFT in VASP 6.6.1, as the difference of total energies with and without a core hole, corrected on a surface for the hole's periodic images. Each functional takes the same structure, which r²SCAN+rVV10 in our DFT code relaxed, mostly from a learned potential's proposal. Each element's binding energies are tied to one measured line, so the functionals' agreement on their size shows little, and it's their changes between members that test them. The runs have a frozen core, and on our test molecules r²SCAN's 2p shifts of Al, Si, P and S were on average 6 to 7% larger than all-electron PySCF's, by up to 0.6 eV, and some metals' were off by as large a share or more. A small shift whose initial- and final-state parts nearly cancel can be off by a larger one. A member with unlike atoms of an element gives the sort that its note names. Unless the quantity names an element, that atom can be of another element from one member to the next, as the one that binds comes first. Outside metals each face has its own zero, its vacuum level, so a change of binding energy between faces includes that of their potentials, and spectra wouldn't show it as it stands. Members can differ in their site and coverage, and their own records have the known errors."], "members": [{"member": "bare C54-TiSi₂(001)", "note": "1s of C in Zr(NEtMe)4, bonded to 2 H, N and C; counted from free Zr(NEtMe)4's C bonded to 2 H, N and C; its sort is unchecked against measurements", "r²SCAN": -1.5, "RPBE": -1.56, "PBEsol": -1.47}, {"member": "bare CoSi₂(111), ending in a Si–Co–Si trilayer", "note": "1s of C in Zr(NEtMe)4, bonded to 2 H, N and C; counted from free Zr(NEtMe)4's C bonded to 2 H, N and C; its sort is unchecked against measurements", "r²SCAN": 0.16, "RPBE": 0.01, "PBEsol": 0.08}, {"member": "bare NiSi(010), in the setting Pnma, whose b is the shortest axis", "note": "1s of C in Zr(NEtMe)4, bonded to 2 H, N and C; counted from free Zr(NEtMe)4's C bonded to 2 H, N and C; its own record has a doubt; its sort is unchecked against measurements", "r²SCAN": 0.02, "RPBE": -0.07, "PBEsol": 0.03}], "agreement": {"margin": 0.1, "all methods": {"on_each_member's_sign": {"agree": 1, "disagree": 0, "too_close_to_tell": 2}, "on_each_pair's_order": {"agree": 2, "disagree": 0, "too_close_to_tell": 1}}, "RPBE against r²SCAN": {"on_each_member's_sign": {"agree": 1, "disagree": 0, "too_close_to_tell": 2}, "on_each_pair's_order": {"agree": 2, "disagree": 0, "too_close_to_tell": 1}, "mean_difference": -0.1, "mean_absolute_difference_as_percent_of_the_mean_size": 17.9, "mean_absolute_difference_in_changes_between_members_as_percent_of_their_mean_size": 5.4}, "PBEsol against r²SCAN": {"on_each_member's_sign": {"agree": 1, "disagree": 0, "too_close_to_tell": 2}, "on_each_pair's_order": {"agree": 2, "disagree": 0, "too_close_to_tell": 1}, "mean_difference": -0.0133, "mean_absolute_difference_as_percent_of_the_mean_size": 7.1, "mean_absolute_difference_in_changes_between_members_as_percent_of_their_mean_size": 6.6}}}, {"quantity": "shift from free Zr(NEtMe)4's C bonded to 3 H and N, in eV", "methods_and_checks": ["Plane-wave PAW DFT in VASP 6.6.1, as the difference of total energies with and without a core hole, corrected on a surface for the hole's periodic images. Each functional takes the same structure, which r²SCAN+rVV10 in our DFT code relaxed, mostly from a learned potential's proposal. Each element's binding energies are tied to one measured line, so the functionals' agreement on their size shows little, and it's their changes between members that test them. The runs have a frozen core, and on our test molecules r²SCAN's 2p shifts of Al, Si, P and S were on average 6 to 7% larger than all-electron PySCF's, by up to 0.6 eV, and some metals' were off by as large a share or more. A small shift whose initial- and final-state parts nearly cancel can be off by a larger one. A member with unlike atoms of an element gives the sort that its note names. Unless the quantity names an element, that atom can be of another element from one member to the next, as the one that binds comes first. Outside metals each face has its own zero, its vacuum level, so a change of binding energy between faces includes that of their potentials, and spectra wouldn't show it as it stands. Members can differ in their site and coverage, and their own records have the known errors."], "members": [{"member": "bare C54-TiSi₂(001)", "note": "1s of C in Zr(NEtMe)4, bonded to 3 H and N; the mean of 2 at -1.77 and 2 at -0.77 in r²SCAN; counted from free Zr(NEtMe)4's C bonded to 3 H and N (the mean of 4 such atoms, at 290.77 eV in r²SCAN, which lie from 290.72 to 290.89); its own record has a doubt; its sort is unchecked against measurements. With a hole in every cell the work function is under 2 eV, so the species probably draws too many electrons.", "r²SCAN": -1.27, "RPBE": -1.31, "PBEsol": -1.21}, {"member": "bare CoSi₂(111), ending in a Si–Co–Si trilayer", "note": "1s of C in Zr(NEtMe)4, bonded to 3 H and N; counted from free Zr(NEtMe)4's C bonded to 3 H and N (the mean of 4 such atoms, at 290.77 eV in r²SCAN, which lie from 290.72 to 290.89); its sort is unchecked against measurements", "r²SCAN": -0.1, "RPBE": -0.24, "PBEsol": -0.16}, {"member": "bare NiSi(010), in the setting Pnma, whose b is the shortest axis", "note": "1s of C in Zr(NEtMe)4, bonded to 3 H and N; counted from free Zr(NEtMe)4's C bonded to 3 H and N (the mean of 4 such atoms, at 290.77 eV in r²SCAN, which lie from 290.72 to 290.89); its own record has a doubt; its sort is unchecked against measurements", "r²SCAN": -0.74, "RPBE": -0.86, "PBEsol": -0.75}], "agreement": {"margin": 0.1, "all methods": {"on_each_member's_sign": {"agree": 2, "disagree": 0, "too_close_to_tell": 1}, "on_each_pair's_order": {"agree": 3, "disagree": 0}}, "RPBE against r²SCAN": {"on_each_member's_sign": {"agree": 2, "disagree": 0, "too_close_to_tell": 1}, "on_each_pair's_order": {"agree": 3, "disagree": 0}, "mean_difference": -0.1, "mean_absolute_difference_as_percent_of_the_mean_size": 14.2, "mean_absolute_difference_in_changes_between_members_as_percent_of_their_mean_size": 8.5}, "PBEsol against r²SCAN": {"on_each_member's_sign": {"agree": 2, "disagree": 0, "too_close_to_tell": 1}, "on_each_pair's_order": {"agree": 3, "disagree": 0}, "mean_difference": -0.00333, "mean_absolute_difference_as_percent_of_the_mean_size": 6.2, "mean_absolute_difference_in_changes_between_members_as_percent_of_their_mean_size": 10.3}}}, {"quantity": "shift from the substrate's own line, of a surface atom that the species has changed, in eV", "methods_and_checks": ["Plane-wave PAW DFT in VASP 6.6.1, as the difference of total energies with and without a core hole, corrected on a surface for the hole's periodic images. Each functional takes the same structure, which r²SCAN+rVV10 in our DFT code relaxed, mostly from a learned potential's proposal. Each element's binding energies are tied to one measured line, so the functionals' agreement on their size shows little, and it's their changes between members that test them. The runs have a frozen core, and on our test molecules r²SCAN's 2p shifts of Al, Si, P and S were on average 6 to 7% larger than all-electron PySCF's, by up to 0.6 eV, and some metals' were off by as large a share or more. A small shift whose initial- and final-state parts nearly cancel can be off by a larger one. A member with unlike atoms of an element gives the sort that its note names. Unless the quantity names an element, that atom can be of another element from one member to the next, as the one that binds comes first. Outside metals each face has its own zero, its vacuum level, so a change of binding energy between faces includes that of their potentials, and spectra wouldn't show it as it stands. Members can differ in their site and coverage, and their own records have the known errors."], "members": [{"member": "bare C54-TiSi₂(001)", "note": "2p3/2 of surface Ti bonded to 7 Si, and to N of the species; its sort is unchecked against measurements", "r²SCAN": 0.72, "RPBE": 0.67, "PBEsol": 0.67}, {"member": "bare CoSi₂(111), ending in a Si–Co–Si trilayer", "note": "2p3/2 of surface Co bonded to 7 Si, and to Zr of the species; its sort is unchecked against measurements", "r²SCAN": -0.16, "RPBE": -0.16, "PBEsol": -0.15}, {"member": "bare NiSi(010), in the setting Pnma, whose b is the shortest axis", "note": "2p3/2 of surface Ni bonded to 4 Si, and to Zr of the species; its own record has a doubt; its sort is unchecked against measurements", "r²SCAN": -0.65, "RPBE": -0.62, "PBEsol": -0.62}], "agreement": {"margin": 0.1, "all methods": {"on_each_member's_sign": {"agree": 3, "disagree": 0}, "on_each_pair's_order": {"agree": 3, "disagree": 0}}, "RPBE against r²SCAN": {"on_each_member's_sign": {"agree": 3, "disagree": 0}, "on_each_pair's_order": {"agree": 3, "disagree": 0}, "mean_difference": -0.00667, "mean_absolute_difference_as_percent_of_the_mean_size": 5.2, "mean_absolute_difference_in_changes_between_members_as_percent_of_their_mean_size": 5.8}, "PBEsol against r²SCAN": {"on_each_member's_sign": {"agree": 3, "disagree": 0}, "on_each_pair's_order": {"agree": 3, "disagree": 0}, "mean_difference": -0.00333, "mean_absolute_difference_as_percent_of_the_mean_size": 5.9, "mean_absolute_difference_in_changes_between_members_as_percent_of_their_mean_size": 5.8}}}]}